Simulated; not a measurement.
{"formula": "Mn2IrAl", "space_group": "F-43m", "property": "magnetic moments under pressure", "method": {"name": "r²SCAN, from cells of slightly less and more volume with the shape and atoms relaxed, at 0 K", "program": "dft", "known_error": "In our tests of r²SCAN on three strongly magnetic metals, the net moment's fall with pressure was within 12% of the measured one in two of them, but three times too small in YFe₂, and in 29 crystals whose d ln m/d ln V was 1 or more, another meta-GGA found no magnetic order in half, and typically differed by a factor of two in the rest."}, "notes": ["r²SCAN can give V, Cr or Mn moments that are too large, or that the real metal lacks, and may then make it far too soft. In one test, on ten metals in which a third or more of the atoms were of those elements and had at least 1 μB, three bulk moduli were 24 to 43% below the measured ones, and the rest within 18%.", "The values leave out spin–orbit coupling.", "The remaining notes are on the crystal's structure and ground state.", "r²SCAN can give a metal moments that are too large, or that the real one lacks, and can choose the wrong order.", "r²SCAN's large moments on Mn made several metals' volumes over 5% too large in our tests."], "caution": "Some of these results are doubtful; see the notes after them.", "structure": {"cell": {"a": 6.051}, "sites": [["Mn", "4a", 0, 0, 0], ["Mn", "4c", 0.25, 0.25, 0.25], ["Ir", "4b", 0.5, 0.5, 0.5], ["Al", "4d", 0.75, 0.75, 0.75]], "relaxed_in": "r²SCAN", "starting_structure": "a calculated one from the Open Quantum Materials Database"}, "values": {"log_moment_slope_with_log_volume": 0.82, "hydrostatic_bulk_modulus_GPa": 146}, "ground_state": {"method": "r²SCAN", "program": "dft", "energy_above_hull_meV_per_atom": 18, "magnetic_order": "antiferromagnetic", "kind_of_order_is_decided_in_this_method": false}, "notes_on_the_results": {"notes": ["With 2% less and more volume (steps of 0.02 in ln V), and the shape and atoms relaxed, in the same magnetic order, the pressure changes by +3.05 and −2.81 GPa, which is a bulk modulus of 146 GPa.", "The integral of the spin density's size, which is 1.98 μB per atom, changes by −1.68% when squeezed and by +1.61% when stretched, so d ln m/d ln V is 0.82.", "In this method a strain lowers the structure's energy, so it is mechanically unstable, and these results are for it with its symmetry kept.", "The remaining notes are on the crystal's structure and ground state.", "The magnetic order is undecided, since the lowest states are too close to rank with confidence.", "In its magnetic order, a distortion strains the crystal by up to 0.4% and shifts atoms by up to 0.05 Å, which is averaged out in the structure that is given."]}, "run_times": {"this_property": ["r²SCAN relaxation in a fixed cell, 5 runs (8 atoms, 864 k-points, spin-polarised): from 9 s to 27 s (both of those: 2 steps) on 16 vCPUs, summing to 94 s."]}}